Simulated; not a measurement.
{"formula": "Fe3Co2Pt3", "space_group": "Immm", "property": "Bader charges", "method": {"name": "r²SCAN, with Bader's analysis of the density", "program": "our DFT code", "known_error": "In our tests on over 100 crystals, our DFT code's and VASP's mean charges of an element differed by 0.01 e in the median, and by about 0.3 e at most, in perchlorates, where our DFT code's match a calculation with all the electrons."}, "notes": ["Sites are numbered by element in the order of the structure's list, and are given only where an element's atoms differ by 0.05 e or more.", "A Bader charge is not an oxidation state: in a salt it's usually smaller, and in an alloy it also counts how the atoms share the space.", "Our own script averages the atoms' charges, and gives any maximum of the density on a bond between two like atoms of a non-metal or metalloid to those atoms.", "Electrons between the atoms, as in an electride, count as an atom's unless the density has a maximum there.", "The values leave out spin–orbit coupling.", "The remaining notes are on the crystal's structure and ground state.", "r²SCAN puts the magnetic metals Cr, Fe and Co too low in energy beside many of their compounds, so one that has been made can seem unstable, most of all where that element is among its competing phases.", "r²SCAN can give a metal moments that are too large, or that the real one lacks, and can choose the wrong order."], "structure": {"cell": {"a": 3.686, "b": 3.806, "c": 14.979}, "sites": [["Fe", "2a", 0, 0, 0], ["Fe", "4j", 0.5, 0, 0.3637], ["Co", "4i", 0, 0, 0.2507], ["Pt", "2c", 0.5, 0.5, 0], ["Pt", "4j", 0.5, 0, 0.1301]], "relaxed_in": "r²SCAN", "starting_structure": "a calculated one from the Alexandria database"}, "values": {"mean_charges_e": {"Fe": 0.7, "Co": 0.21, "Pt": -0.84}, "charges_of_unlike_sites_e": {"Fe1": 0.81, "Fe2": 0.65, "Pt1": -0.75, "Pt2": -0.89}, "mean_basin_volumes_Å3": {"Fe": 10.1, "Co": 10.7, "Pt": 17.8}}, "ground_state": {"method": "r²SCAN", "program": "our DFT code", "energy_above_hull_meV_per_atom": 70, "magnetic_order": "ferromagnetic"}, "run_times": {"this_property": ["Our DFT code, r²SCAN single point with Bader charges (8 atoms, 1,125 k-points, spin-polarised): 66 s on 16 vCPUs (AMD EPYC)."]}}